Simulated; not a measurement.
{"formula": "VMoF6", "space_group": "R-3", "property": "band gap and magnetic moments under pressure", "method": {"name": "r²SCAN+U (U = 1 eV on V and 2.7 eV on Mo), from cells of slightly less and more volume with the shape and atoms relaxed, at 0 K", "program": "dft", "known_error": "In our tests of r²SCAN on nine mostly stiff crystals without moments, the gap's dE/d ln V was on average 1.0 eV from the measured one and its dE/dP 7 meV per GPa, though a soft crystal's error per GPa can be many times that, and those tests say nothing of a magnet's slopes."}, "notes": ["The remaining notes are on the crystal's structure and ground state.", "The gap in r²SCAN+U may be too narrow, but a U on Mo or W can also open a gap in a crystal that is really a metal.", "r²SCAN+U can choose the wrong magnetic order, or give one to a crystal that really has none."], "caution": "Some of these results are doubtful; see the notes after them.", "values": {"gap_slope_with_pressure_meV_per_GPa": 13.8, "gap_slope_with_log_volume_eV": -0.38, "least_direct_gap_slope_with_log_volume_eV": 0.04, "log_moment_slope_with_log_volume": 0.01, "hydrostatic_bulk_modulus_GPa": 27.4}, "structure": {"cell": {"a": 5.121, "c": 13.947}, "sites": [["V", "3a", 0, 0, 0], ["Mo", "3b", 0, 0, 0.5], ["F", "18f", 0.0134, 0.3718, 0.748]], "relaxed_in": "r²SCAN+U (U = 1 eV on V and 2.7 eV on Mo)", "starting_structure": "a guess, made by putting other elements into another crystal's structure, and relaxing or resizing it with learned potentials"}, "ground_state": {"method": "r²SCAN+U", "program": "dft", "energy_above_hull_meV_per_atom": 0, "band_gap_eV": 1.61, "magnetic_order": "ferromagnetic"}, "notes_on_the_results": {"notes": ["With 2% less and more volume (steps of 0.02 in ln V), and the shape and atoms relaxed, in the same magnetic order, the pressure changes by +0.58 and −0.51 GPa, which is a bulk modulus of 27.4 GPa. Each 1% of volume changes a by 0.54% and c by −0.07%.", "The r²SCAN+U gap changes by +6 meV when squeezed and by −9 meV when stretched, so dE/d ln V is −0.38 eV and dE/dP is 13.8 meV per GPa.", "The least direct gap changes by −2 meV when squeezed and by 0 meV when stretched, so its dE/d ln V is 0.04 eV and its dE/dP is −1.4 meV per GPa. The two sides differ, so that slope is rough.", "The integral of the spin density's size, which is 0.64 μB per atom, changes by −0.01% when squeezed and by +0.01% when stretched, so d ln m/d ln V is 0.01. The net moment doesn't change.", "A slope of under 1 eV in the volume is within the method's error, so even its sign is unsure."]}, "run_times": {"this_property": ["r²SCAN+U relaxation in a fixed cell, 5 runs (8 atoms, 432 k-points, spin-polarised): from 9 s (1 step) to 14 s (4 steps) on 16 vCPUs (AMD EPYC), summing to 61 s.", "r²SCAN+U single point with band energies, 3 runs (8 atoms, 432 k-points, spin-polarised): from 8 s to 10 s (both of those: bands at 44 k-points) on 16 vCPUs (AMD EPYC), summing to 27 s.", "Together these used 23 vCPU-minutes."]}}